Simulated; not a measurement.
{"formula": "Zr6Co2Ru", "space_group": "Immm", "property": "relaxed structure and formation energy", "method": {"name": "r²SCAN", "program": "dft", "known_error": "On alloys and other crystals with few anions or none in our tests, it missed measured formation enthalpies by 0.05 eV per atom and volumes by 1.5% on average. Its competing phases and elements may have used any of our builds. Put on one zero, their energies agreed within 0.13 meV per atom in nine of ten, but about one magnetic run in fifty ended in another state."}, "notes": ["A learned potential took the relaxation's first steps, and DFT finished it. No distortion of lower symmetry was looked for, except any that an order of spins or orbitals brings, so the crystal may be unstable against one.", "The hull is built from a list of measured and predicted phases of these elements, in the same method. Most of those were relaxed by a learned potential and then loosely by DFT, which in a few left the potential's cell as it was.", "In our tests the cohesive energies of 22 transition metals missed by 0.4 eV per atom on average, and a compound carries its elements' errors in proportion.", "The states at the Fermi level are averaged over about 0.1 eV.", "A label such as Zr1 counts that element's sites, in the structure's order.", "The formation energy is relative to ω-Zr (lower in r²SCAN than its usual form), ferromagnetic fcc Co (lower in r²SCAN than its usual form) and hcp Ru.", "Our list of phases has no other structure of this formula, so none was compared.", "r²SCAN puts the magnetic metals Cr, Fe and Co too low in energy beside many of their compounds, so one that has been made can seem unstable, most of all where that element is among its competing phases. In our tests, the formation energies of CoSb, Co₂P, Zr₂Co, HfCo₂, FeGe, FeSi and Cr₃Si lay about 0.1 to 0.2 eV per atom above measured ones, but those of Pt's alloys with Cr or Fe (CrPt₃, FePt, FePt₃ and Fe₃Pt) lay about as far below."], "values": {"formation_energy_eV_per_atom": -0.242, "energy_above_hull_meV_per_atom": 60, "cohesive_energy_eV_per_atom": 5.79, "band_gap_eV": 0.0, "states_at_fermi_level_per_eV_per_atom": 0.92, "unenhanced_sommerfeld_coefficient_mJ_per_K2_per_mol_of_atoms": 2.17, "density_g_per_cm3": 7.47, "volume_Å3_per_atom": 18.91, "magnetic_order": "none", "dimensions_of_bonding": 3, "is_polar": false, "nearest_neighbours_Å": {"Co–Co": 2.41, "Zr–Co": 2.45, "Zr–Ru": 2.7}, "neighbours": {"Zr1": "3 Co (1 at 2.45 and 2 at 2.68 Å), 1 Ru at 3.04 Å and 9 Zr at 3.06 to 3.32 Å", "Zr2": "2 Co at 2.54 and 2.93 Å, 2 Ru at 2.70 and 2.85 Å and 9 Zr at 3.19 to 3.31 Å", "Zr3": "3 Co (2 at 2.72 and 1 at 2.91 Å), 2 Ru at 2.96 and 3.36 Å and 10 Zr (9 at 3.13 to 3.32 and 1 at 3.72 Å)", "Co1": "8 Zr (2 at 2.54, 4 at 2.68 and 2 at 2.91 Å), 1 Co at 2.67 Å and 1 Ru at 3.03 Å", "Co2": "1 Co at 2.41 Å and 8 Zr (2 at 2.45, 4 at 2.72 and 2 at 2.93 Å)", "Ru1": "8 Zr (4 at 2.70 and 4 at 2.96 Å) and 2 Co at 3.03 Å", "Ru2": "12 Zr (4 at 2.85, 4 at 3.04 and 4 at 3.36 Å) [icosahedron]"}, "lowest_mixture_of_other_formulas": [{"formula": "ZrCo", "space_group": "Pm-3m", "share_of_atoms": 0.444, "formation_energy_eV_per_atom": -0.318, "structure_is_from": "the Materials Project"}, {"formula": "Zr", "share_of_atoms": 0.333}, {"formula": "ZrRu", "space_group": "Pm-3m", "share_of_atoms": 0.222, "formation_energy_eV_per_atom": -0.72, "structure_is_from": "the Materials Project"}], "energy_above_that_mixture_meV_per_atom": 60}, "structure": {"cell": {"a": 8.729, "b": 8.75, "c": 8.915}, "sites": [["Zr", "8l", 0, 0.1995, 0.1718], ["Zr", "8m", 0.3102, 0, 0.2394], ["Zr", "8n", 0.3207, 0.2872, 0], ["Co", "4e", 0.1532, 0, 0], ["Co", "4i", 0, 0, 0.3646], ["Ru", "2b", 0, 0.5, 0.5], ["Ru", "2d", 0.5, 0, 0.5]], "relaxed_in": "r²SCAN", "before_relaxation": {"source": "a calculated one from the Alexandria database", "space_group": "Immm", "cell": {"a": 8.738, "b": 8.747, "c": 9.001}, "sites": [["Zr", "8l", 0, 0.2009, 0.173], ["Zr", "8m", 0.3101, 0, 0.242], ["Zr", "8n", 0.3182, 0.2845, 0], ["Co", "4e", 0.1518, 0, 0], ["Co", "4i", 0, 0, 0.3675], ["Ru", "2b", 0, 0.5, 0.5], ["Ru", "2d", 0.5, 0, 0.5]]}}, "notes_on_the_results": {"notes": ["No lower state came from starting with parallel or opposed spins."]}, "run_times": {"relaxation_and_ground_state": ["The learned potential PET-OMat, first guess at the structure, which DFT may not use (18 atoms): 11 s on 4 vCPUs (Intel Xeon).", "r²SCAN single point, 4 runs (18 atoms): from 18 s (96 k-points, light settings) to 35 s (3×3×3 k-mesh, spin-polarised) on 4 vCPUs (AMD EPYC), summing to 91 s.", "r²SCAN single point, 9 runs: from 15 s (18 atoms, 108 k-points, spin-polarised, light settings) to 50 s (36 atoms, 48 k-points, spin-polarised, light settings) on 16 vCPUs, summing to 4.1 min.", "r²SCAN relaxation (18 atoms, 108 k-points, 6 steps): 15 s on 16 vCPUs (AMD EPYC).", "r²SCAN single point with band energies (18 atoms, 5×5×5 k-mesh, bands at 153 k-points): 22 s on 16 vCPUs (AMD EPYC).", "Together these used 83 vCPU-minutes."]}}